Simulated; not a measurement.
{"formula": "PtAgZn2", "space_group": "Pmmm", "property": "Bader charges", "method": {"name": "r²SCAN, with Bader's analysis of the density", "program": "our DFT code", "known_error": "In our tests on over 100 crystals, our DFT code's and VASP's mean charges of an element differed by 0.01 e in the median, and by about 0.3 e at most, in perchlorates, where our DFT code's match a calculation with all the electrons."}, "notes": ["A Bader charge is not an oxidation state: in a salt it's usually smaller, and in an alloy it also counts how the atoms share the space.", "Our own script averages the atoms' charges, and gives any maximum of the density on a bond between two like atoms of a non-metal or metalloid to those atoms.", "Electrons between the atoms, as in an electride, count as an atom's unless the density has a maximum there.", "The values leave out spin–orbit coupling."], "caution": "The crystal's structure or ground state is in some doubt; see the notes after the results.", "values": {"mean_charges_e": {"Pt": -0.81, "Ag": -0.18, "Zn": 0.49}, "mean_basin_volumes_Å3": {"Pt": 19.1, "Ag": 17.1, "Zn": 11.6}}, "structure": {"cell": {"a": 2.843, "b": 3.552, "c": 5.892}, "sites": [["Pt", "1a", 0, 0, 0], ["Ag", "1c", 0, 0, 0.5], ["Zn", "2t", 0.5, 0.5, 0.234]], "relaxed_in": "r²SCAN", "starting_structure": "a calculated one from the Alexandria database"}, "ground_state": {"method": "r²SCAN", "program": "our DFT code", "energy_above_hull_meV_per_atom": 54, "magnetic_order": "none"}, "notes_on_the_results": {"notes": ["The remaining notes are on the crystal's structure and ground state.", "Another structure of this formula, one built by analogy in space group Fm-3m, lies 16 meV per atom below the crystal."]}, "run_times": {"this_property": ["Our DFT code, r²SCAN single point with Bader charges (4 atoms, 3,328 k-points): 42 s on 4 vCPUs (Intel Xeon)."]}}